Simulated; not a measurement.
{"formula": "CsPbI2Br", "space_group": "Pnma", "property": "formation and cohesive energy", "units": {"formation energy": "eV per atom", "cohesive energy": "eV per atom"}, "notes": ["These energies are for 0 K, without zero-point motion, and without spin–orbit coupling unless their method names it.", "The real perovskite has I and Br mixed. This is an ordered model of it.", "A method without structure_from relaxed the crystal itself. Its time sums all of its runs on this crystal, with any search of magnetic orders. A method with structure_from starts from that ground state, whose runs its time leaves out, and so does one with relaxed_again_from, which then relaxes the crystal by its own method. Runs on elements and free atoms, which many crystals share, are mostly left out too. Machines differ, so like runs' times can differ severalfold. K-points are counted before symmetry."], "calculated": {"the local density approximation": [{"method": "LDA", "program": "our DFT code", "notes": ["Its PAW files were made for PBE, and in tests two programs' LDA formation energies typically differed by 0.01 eV per atom, and by 0.02 in oxides."], "values": {"formation energy": -1.088}, "vCPU_hours": 0.39, "longest_run": "Our DFT code, LDA single point (20 atoms, 18 k-points, spin-polarised): 35 s on 4 vCPUs (AMD EPYC)"}], "GGAs": [{"method": "AM05", "program": "VASP 6.6.1", "values": {"formation energy": -1.092}}, {"method": "BLYP", "program": "our DFT code", "values": {"formation energy": -1.201}, "vCPU_hours": 0.42, "longest_run": "Our DFT code, BLYP single point (20 atoms, 18 k-points, spin-polarised): 32 s on 4 vCPUs (AMD EPYC)"}, {"method": "PBE", "program": "VASP 6.6.1", "values": {"formation energy": -1.136}}, {"method": "PBE", "program": "our DFT code", "values": {"formation energy": -1.137}, "vCPU_hours": 0.4, "longest_run": "Our DFT code, PBE single point (20 atoms, 18 k-points, spin-polarised): 33 s on 4 vCPUs (AMD EPYC)"}, {"method": "PBEsol", "program": "our DFT code", "values": {"formation energy": -1.097}, "vCPU_hours": 0.43, "longest_run": "Our DFT code, PBEsol single point (20 atoms, 18 k-points, spin-polarised): 32 s on 4 vCPUs (AMD EPYC)"}, {"method": "PBEsol", "program": "VASP 6.6.1", "values": {"formation energy": -1.095}}, {"method": "revPBE", "program": "our DFT code", "values": {"formation energy": -1.135}, "vCPU_hours": 0.34, "longest_run": "Our DFT code, revPBE single point (20 atoms, 18 k-points, spin-polarised): 33 s on 4 vCPUs (AMD EPYC)"}, {"method": "RPBE", "program": "our DFT code", "values": {"formation energy": -1.143}, "vCPU_hours": 0.41, "longest_run": "Our DFT code, RPBE single point (20 atoms, 18 k-points, spin-polarised): 32 s on 4 vCPUs (AMD EPYC)"}], "GGAs with dispersion forces": [{"method": "BEEF-vdW", "program": "VASP 6.6.1", "values": {"formation energy": -1.183}}, {"method": "optB86b-vdW", "program": "VASP 6.6.1", "values": {"formation energy": -1.135}}, {"method": "optB88-vdW", "program": "VASP 6.6.1", "values": {"formation energy": -1.168}}, {"method": "PBE+D3", "program": "our DFT code", "values": {"formation energy": -1.119}, "vCPU_hours": 0.37, "longest_run": "Our DFT code, PBE+D3 single point (20 atoms, 18 k-points, spin-polarised): 32 s on 4 vCPUs (AMD EPYC)"}, {"method": "rev-vdW-DF2", "program": "VASP 6.6.1", "values": {"formation energy": -1.128}}, {"method": "revPBE+D3", "program": "our DFT code", "values": {"formation energy": -1.11}, "vCPU_hours": 0.41, "longest_run": "Our DFT code, revPBE+D3 single point with band energies (20 atoms, 18 k-points, bands at 47 k-points): 38 s on 16 vCPUs (Intel Xeon)"}, {"method": "rVV10", "program": "VASP 6.6.1", "values": {"formation energy": -1.127}}, {"method": "vdW-DF-cx", "program": "VASP 6.6.1", "values": {"formation energy": -1.117}}, {"method": "vdW-DF2", "program": "VASP 6.6.1", "values": {"formation energy": -1.219}}, {"method": "vdW-DF3-opt2", "program": "VASP 6.6.1", "values": {"formation energy": -1.121}}], "meta-GGAs": [{"method": "LAK", "program": "VASP 6.6.1", "values": {"formation energy": -1.296}}, {"method": "MS2", "program": "VASP 6.6.1", "values": {"formation energy": -1.142}}, {"method": "revTPSS", "program": "VASP 6.6.1", "notes": ["In our tests this functional took one or more elements, which it isn't run on, to energies that seem too low by over 0.1 eV per atom. A compound could do the same."], "values": {"formation energy": -1.157}}, {"method": "r²SCAN", "program": "our DFT code", "values": {"formation energy": -1.295, "cohesive energy": 2.76}, "vCPU_hours": 0.54, "longest_run": "Our DFT code, r²SCAN relaxation (20 atoms, 18 k-points, 5 steps): 38 s on 16 vCPUs (AMD EPYC)"}, {"method": "r²SCAN", "program": "VASP 6.6.1", "values": {"formation energy": -1.295, "cohesive energy": 2.76}}, {"method": "r²SCAN", "program": "ABINIT 10.8.3", "values": {"formation energy": -1.298}}, {"method": "r²SCAN+D3", "program": "our DFT code", "values": {"formation energy": -1.284}, "vCPU_hours": 0.39, "longest_run": "Our DFT code, r²SCAN+D3 single point (20 atoms, 18 k-points, spin-polarised): 42 s on 4 vCPUs (AMD EPYC)"}, {"method": "r²SCAN+D4", "program": "our DFT code", "values": {"formation energy": -1.284}, "vCPU_hours": 0.39, "longest_run": "Our DFT code, r²SCAN+D4 single point (20 atoms, 18 k-points, spin-polarised): 45 s on 4 vCPUs (AMD EPYC)"}, {"method": "r²SCAN+rVV10", "program": "our DFT code", "values": {"formation energy": -1.273, "cohesive energy": 2.93}, "vCPU_hours": 0.8, "longest_run": "Our DFT code, r²SCAN+rVV10 relaxation (20 atoms, 54 k-points, 3 steps): 51 s on 16 vCPUs (Intel Xeon)"}, {"method": "r²SCAN-L", "program": "VASP 6.6.1", "notes": ["In our tests this functional took one or more elements, which it isn't run on, to energies that seem too low by over 0.1 eV per atom. A compound could do the same."], "values": {"formation energy": -1.257}}, {"method": "SCAN", "program": "VASP 6.6.1", "values": {"formation energy": -1.219}}, {"method": "r²SCAN+rVV10, corrected for spin–orbit coupling", "program": "our DFT code", "structure_from": "r²SCAN+rVV10", "spin_orbit_shift_from": {"formation energy": "r²SCAN+rVV10+SOC in our DFT code"}, "values": {"formation energy": -1.216}, "vCPU_hours": 0.24, "longest_run": "Our DFT code, r²SCAN+rVV10+SOC single point with band energies (20 atoms, 8 k-points, with a search for the band edges over many further k-points): 30 s on 16 vCPUs (AMD EPYC)"}, {"method": "r²SCAN, corrected for spin–orbit coupling", "program": "our DFT code", "structure_from": "r²SCAN", "spin_orbit_shift_from": {"formation energy": "r²SCAN+SOC in our DFT code"}, "values": {"formation energy": -1.238}, "vCPU_hours": 0.22, "longest_run": "Our DFT code, r²SCAN+SOC single point with band energies (20 atoms, 8 k-points, with a search for the band edges over many further k-points): 27 s on 16 vCPUs (AMD EPYC)"}], "hybrid functionals": [{"method": "B3LYP", "program": "our DFT code", "values": {"formation energy": -1.303}, "vCPU_hours": 1.7, "longest_run": "Our DFT code, B3LYP relaxation (20 atoms, 8 k-points, 4 steps): 1.8 min on 32 vCPUs (AMD EPYC)"}, {"method": "HSE06", "program": "our DFT code", "values": {"formation energy": -1.233}, "vCPU_hours": 1.4, "longest_run": "Our DFT code, HSE06 relaxation (20 atoms, 8 k-points, 4 steps): 59 s on 32 vCPUs (Intel Xeon)"}, {"method": "HSE06", "program": "VASP 6.6.1", "values": {"formation energy": -1.242}}, {"method": "HSE06+D3", "program": "our DFT code", "values": {"formation energy": -1.22}, "vCPU_hours": 2.0, "longest_run": "Our DFT code, HSE06+D3 relaxation (20 atoms, 8 k-points, 5 steps): 73 s on 32 vCPUs (AMD EPYC)"}, {"method": "HSEsol", "program": "our DFT code", "values": {"formation energy": -1.212}, "vCPU_hours": 15, "longest_run": "Our DFT code, HSEsol relaxation (20 atoms, 8 k-points, 5 steps): 24 min on 32 vCPUs (AMD EPYC)"}, {"method": "PBE0", "program": "our DFT code", "values": {"formation energy": -1.25}, "vCPU_hours": 1.5, "longest_run": "Our DFT code, PBE0 relaxation (20 atoms, 8 k-points, 3 steps): 84 s on 32 vCPUs (AMD EPYC)"}, {"method": "r²SCAN0", "program": "our DFT code", "values": {"formation energy": -1.349}, "vCPU_hours": 1.5, "longest_run": "Our DFT code, r²SCAN0 relaxation (20 atoms, 8 k-points, 3 steps): 67 s on 32 vCPUs (AMD EPYC)"}, {"method": "r²SCANh", "program": "our DFT code", "values": {"formation energy": -1.32}, "vCPU_hours": 1.5, "longest_run": "Our DFT code, r²SCANh relaxation (20 atoms, 8 k-points, 4 steps): 81 s on 32 vCPUs (AMD EPYC)"}, {"method": "HSE06, corrected for spin–orbit coupling", "program": "our DFT code", "structure_from": "HSE06", "spin_orbit_shift_from": {"formation energy": "r²SCAN+SOC in our DFT code"}, "values": {"formation energy": -1.176}, "vCPU_hours": 0.83, "longest_run": "Our DFT code, HSE06+SOC single point (20 atoms, 4 k-points): 54 s on 32 vCPUs (AMD EPYC)"}]}, "without_a_value": [{"methods": ["OFR2 in VASP"], "why": "Our set-up doesn't run it."}], "notes_on_the_results": {"notes": ["The starting structure is a guess, made by putting Br on a third of the I sites of the black orthorhombic CsPbI3 from the Crystallography Open Database, with 20 atoms in the primitive cell."]}}